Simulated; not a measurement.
{"series": "Crystals of Ta with 2 ligands bound by 1 N, 2 ligands bound by 2 N", "what_changes": "the ligands, or the crystal's form", "about": "These values are gathered from the members' own records, and the series may have further members that aren't given here. A pair of members is compared in the methods that have both. The methods disagree on it if two put it in opposite orders, each by more than any stated margin, and it's otherwise too close to tell if one is within that margin. Signs are counted likewise. A percentage is null where the mean size is within the margin. Agreement between methods doesn't show that they're right.", "quantities": [{"quantity": "the static energy of sublimation, in kJ/mol", "methods_and_checks": ["Plane-wave PAW DFT in VASP 6.6.1, at 520 eV, without spin–orbit coupling. rev-vdW-DF2 relaxed the crystal, with its cell and in its starting symmetry unless a mode at Γ proved clearly unstable, and the free molecule. r²SCAN-D4, r²SCAN+rVV10 and, in all but the dearest crystals, PBE0-D4 are single points on those structures. The compound is taken to stay this crystal and to evaporate whole: melting, other crystal forms, the loss of a ligand and decomposition weren't calculated, so a value doesn't show that it can be sublimed. In a check against measurements, rev-vdW-DF2 met our marks for enthalpies and temperatures, but missed our mark for changes between like compounds. They're mostly halides, carbonyls, cyclopentadienyls and β-diketonates, with no amide or alkoxide. Some vibrations, single points and gases' shapes were redone after its first scores. On 69 measured crystals the enthalpy's mean error was 13% in rev-vdW-DF2, 13% in r²SCAN-D4, 19% in r²SCAN+rVV10 and 11% in PBE0-D4, with biases of +8%, +3%, +17% and +3%. Part of that is the measurements', as two of one compound differ by 13% on average, in the 39 that have several. In rev-vdW-DF2 the change between 92 like pairs was off by 14 kJ/mol (81% of its mean size), with the right sign in 40 of the 53 changes of 10 kJ/mol or more. On 29, the kelvins at which a measured pressure is reached were off by 8%, 12%, 8% and 12%, in that order of methods, and the pressures by a mean 1.0, 1.6, 1.0 and 1.7 powers of ten. For the 16 metal-organics, hypothetical packings included, log10 of the calculated pressure over the measured one averaged +1.2, +1.9, +0.1 and +2.4, and 9 M(acac)3's entropies of sublimation were 12 to 20% too high, which r²SCAN+rVV10's high enthalpies offset. Hypothetical packings were off by 24% in 25 enthalpies and 15% in 6 temperatures, in rev-vdW-DF2. The worst temperature, ZrBr4's, was off by -44%."], "members": [{"member": "Ta(C5H15N2Si)2(NHtBu)(NtBu) (C5H15N2Si is CN(C)[N-][Si](C)(C)C; NHtBu is CC(C)(C)[NH-]; NtBu is CC(C)(C)[N-2]) in P2_1/c, hypothetical, packed as its analogue in COD 4333214", "rev-vdW-DF2": 133.9, "r²SCAN-D4": 115.0, "r²SCAN+rVV10": 135.7, "PBE0-D4": 109.8}, {"member": "Ta(C15H28N3)2(C3H9NSi)(NMe2) (C15H28N3 is CN(C)C(=NC1CCCCC1)[N-]C1CCCCC1; C3H9NSi is C[Si](C)(C)[N-2]; NMe2 is C[N-]C) in P2_1/c, COD 4327900", "rev-vdW-DF2": 190.1, "r²SCAN-D4": 163.0, "r²SCAN+rVV10": 197.2, "PBE0-D4": 153.1}], "agreement": {"margin": 2.0, "all methods": {"on_each_member's_sign": {"agree": 2, "disagree": 0}, "on_each_pair's_order": {"agree": 1, "disagree": 0}}, "r²SCAN-D4 against rev-vdW-DF2": {"on_each_member's_sign": {"agree": 2, "disagree": 0}, "on_each_pair's_order": {"agree": 1, "disagree": 0}, "mean_difference": -23.0, "mean_absolute_difference_as_percent_of_the_mean_size": 14.2, "mean_absolute_difference_in_changes_between_members_as_percent_of_their_mean_size": 14.6}, "r²SCAN+rVV10 against rev-vdW-DF2": {"on_each_member's_sign": {"agree": 2, "disagree": 0}, "on_each_pair's_order": {"agree": 1, "disagree": 0}, "mean_difference": 4.45, "mean_absolute_difference_as_percent_of_the_mean_size": 2.7, "mean_absolute_difference_in_changes_between_members_as_percent_of_their_mean_size": 9.4}, "PBE0-D4 against rev-vdW-DF2": {"on_each_member's_sign": {"agree": 2, "disagree": 0}, "on_each_pair's_order": {"agree": 1, "disagree": 0}, "mean_difference": -30.6, "mean_absolute_difference_as_percent_of_the_mean_size": 18.9, "mean_absolute_difference_in_changes_between_members_as_percent_of_their_mean_size": 23.0}}}]}